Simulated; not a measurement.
{"formula": "Ni14CuGa", "space_group": "Amm2", "property": "orbital make-up of the electronic states", "method": {"name": "r²SCAN, with Löwdin's projections of the states", "program": "our DFT code", "known_error": "In our tests on 61 crystals, our DFT code and VASP agreed within 0.05 eV on a centre and 1 point on a share nine times in ten, but another choice of orbitals often changes a share by 10 to 60% of itself, and typically moves a centre by 0.1 eV, or by 0.3 for an early metal's d and 0.7 for a metal's p."}, "notes": ["Our DFT code projects the states on free atoms' orbitals, made orthogonal by Löwdin's method, and our own script averages over energy, so counts and shares are approximate.", "A shell's centre is the mean energy of the middle 80% of its filled states, over all its element's atoms, and its marks are the means around their 10% and 90% points. Its count includes its share of the bonds, so a formally empty shell has one too.", "Energies are from the Fermi level, and states are counted down to −12 eV, or −17 for Ga 4s and Ga 4p. A shell may have gaps between its marks, so its centre is a mean and needn't be a level. Weight in a distant band can pull a mark far out, and the centre too.", "Densities of states are of both spins, and are converged to about 5%, except beside narrow peaks and in dips. Those at the Fermi level are averaged over about 0.1 eV, so beside a steep edge they take in its tail.", "The rest of the states lies in shells that aren't named, such as most elements' outer s, or in no orbital, as between the atoms. Most metals' empty p shells aren't projected on, so their neighbours' counts and shares take in part of that weight.", "The remaining notes are on the crystal's structure and ground state.", "r²SCAN can give a metal moments that are too large, or that the real one lacks, and can choose the wrong order."], "values": {"filled_shells": {"Ni 3d": {"electrons_per_atom": 8.8, "centre_eV": -2.23, "lower_mark_eV": -4.2, "upper_mark_eV": -0.7}, "Cu 3d": {"electrons_per_atom": 9.7, "centre_eV": -3.26, "lower_mark_eV": -4.6, "upper_mark_eV": -1.5}, "Ga 4s": {"electrons_per_atom": 1.3, "centre_eV": -7.94, "lower_mark_eV": -10.0, "upper_mark_eV": -2.6}, "Ga 4p": {"electrons_per_atom": 2.7, "centre_eV": -4.57, "lower_mark_eV": -7.1, "upper_mark_eV": -1.5}}, "states_at_the_fermi_level_per_eV_per_atom": 1.07, "mean_states_per_eV_per_atom_in_ranges_from_the_fermi_level": {"−1.5 to 0 eV": 1.81, "−0.3 to 0 eV": 1.11, "0 to 0.3 eV": 1.07, "0 to 1.5 eV": 0.6}, "shares_at_the_fermi_level_percent": {"Ni 3d": 90, "Ga 4p": 1, "Cu 3d": 1, "Ga 4s": 1, "the rest": 7}, "states_at_the_fermi_level_per_eV_per_atom_of_its_element": {"Ni 3d": 1.09, "Cu 3d": 0.19, "Ga 4s": 0.094, "Ga 4p": 0.23}}, "structure": {"cell": {"a": 8.111, "b": 4.949, "c": 8.552}, "sites": [["Ni", "2a", 0, 0, 0], ["Ni", "2a", 0, 0, 0.5001], ["Ni", "4c", 0.248, 0, 0.1662], ["Ni", "4c", 0.2486, 0, 0.666], ["Ni", "4d", 0, 0.2499, 0.7494], ["Ni", "4e", 0.5, 0.249, 0.0829], ["Ni", "8f", 0.247, 0.2498, 0.4171], ["Cu", "2b", 0.5, 0, 0.3336], ["Ga", "2b", 0.5, 0, 0.8336]], "relaxed_in": "r²SCAN", "starting_structure": "a calculated one from the Alexandria database"}, "ground_state": {"method": "r²SCAN", "program": "our DFT code", "energy_above_hull_meV_per_atom": 39, "magnetic_order": "ferromagnetic"}, "notes_on_the_results": {"notes": ["Within 1.5 eV of the Fermi level the density of states, per eV and atom and averaged over about 0.1 eV, is highest (2.84) at −1.10 eV. Within 1.5 eV of the Fermi level it is lowest (0.29) at +1.45 eV."]}, "run_times": {"this_property": ["Our DFT code, r²SCAN single point with density of states (16 atoms, 320 k-points, 1,800-point k-mesh for the density of states, spin-polarised): 13 min on 16 vCPUs (Intel Xeon)."]}}